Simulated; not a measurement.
{"title": "NH₃(g) + Cl* → NH₂* + HCl(g), at a surface Ga atom on GaN(10-10)", "sort": "exchange with a surface group", "process": "epitaxy on GaN from the vapour, or its doping, pretreatment or contamination", "equation": "NH₃(g) + Cl* → NH₂* + HCl(g)", "surface": "GaN(10-10): the unreconstructed m-plane. It is clean but for the reacting site. The site is two bonded surface atoms (Ga and N), of which the first bears Cl and the second H. The step takes place at the first of those two atoms. In the equation, * marks a group on the surface.", "molecules": ["ammonia"], "series": [{"series": "exchange with a surface group, as the reaction changes (crystal: GaN; face: (10-10); cover of the other sites: none; other atom's group: H; at a surface Ga atom)", "what_changes": "the reaction", "here": "NH₃(g) + Cl* → NH₂* + HCl(g)"}, {"series": "exchange with a surface group, as the crystal changes (reaction: NH₃(g) + Cl* → NH₂* + HCl(g); face: (10-10); cover of the other sites: none; other atom's group: H)", "what_changes": "the crystal", "here": "GaN, at a surface Ga atom"}, {"series": "exchange with a surface group, as the face changes (reaction: NH₃(g) + Cl* → NH₂* + HCl(g); crystal: GaN; cover of the other sites: none; other atom's group: H; at a surface Ga atom)", "what_changes": "the face", "here": "(10-10)"}], "method": {"slab": "The slab has 6 atomic layers, and was built at the bulk's r²SCAN+rVV10 lattice constants. Its lowest two layers are held, as is the underside's ending of H. The top's reconstruction and cover were chosen, and weren't tested against others. For this record DFT relaxed all but the 48 held atoms of the slab's 114 (Ga₄₈N₄₈H₁₇Cl), in a periodic cell of 12.71 by 10.35 Å at 90° (1.32 nm²) that is 25 Å high.", "dft": "Plane-wave PAW DFT in our DFT code, with a cutoff of 510 eV (around which the plane waves fade out), a 2×2 mesh of k-points shifted from Γ by 0.5 and 0.5 of a step, Gaussian smearing of 0.02 eV and a dipole correction. Each gas is one molecule in a box, at the same cutoff. Structures were converged on r²SCAN+rVV10's own forces, to 0.03 eV/Å unless a doubt says otherwise, by our optimiser, in which a learned potential only chooses the next point. Each energy is then a single point with a search for lower electronic states, magnetic ones included. The values in HSE06-D3(BJ), rev-vdW-DF2, RPBE and ωB97M-V are such single points on r²SCAN+rVV10's structures, and not those methods' own minima or saddles. RPBE has no dispersion term, so can put a state that dispersion binds, as it does a large adsorbed molecule, far too high.", "search": "Paths were searched with the potential PET-MAD (PET-MAD-S 1.6, learned from r²SCAN without spin), with D3(BJ) added. From 1 choice of reacting atoms it relaxed 310 poses with the bonds half made, tried to climb from 28 of them to saddles, and drove the bonds from 78 other starts, and found 2 paths, repeats included. 2 of the lowest paths were then tried in DFT. The record gives one that runs downhill from the gas if there is one, and otherwise the lowest, preferring those without side reactions. Each saddle has a negative curvature in DFT, and was followed down on both sides. A lower path, or another reaction altogether, may exist. Any barrier between the gas and the path's start wasn't searched for in DFT.", "zero_point_terms": "They are harmonic, from the vibrations of 10 atoms at and around the reacting bonds, with all the others held. Each is for r²SCAN+rVV10's own states, and needn't suit a method whose value is between others.", "warnings": "The optimiser's points go through the program's interface for dynamics, which can warn of a trajectory's energy whenever the search jumps to an unrelated structure. A real change of electronic state at a given structure shows against its single point, and is then listed as a doubt."}, "known_errors": ["This sort of step hasn't been checked against measurements. Where 17 of our saddles' energies from the gas were set against experiments, mostly for small molecules on silicon and metals, r²SCAN+rVV10 was off by 0.38 eV on average (70% of their mean size), and too low in 16. On the same structures the error was 0.30 eV (55%) in rev-vdW-DF2, 0.28 eV (51%) in RPBE.", "In 94 random steps of this kind, a second search with two to four times the tries found a path more than 0.1 eV lower, or one with no barrier, in 6, where barriers averaged 1.0 eV. Six slower ones hadn't ended, and neither search can find a mechanism that wasn't among its routes.", "On our structures, mostly of non-metals, VASP's single points repeated 133 of r²SCAN+rVV10's barriers to 0.008 eV on average (1% of their mean size), and 159 reaction energies to 0.012 eV (1%). A finer k-mesh moved such values by under 0.01 eV on average (under 1%), and by 0.17 eV at most.", "Energies are electronic ones, extrapolated to no smearing, with no zero-point, thermal or entropy terms and no spin–orbit coupling. They hold for this slab and coverage, and the slab's size wasn't varied for this case."], "doubts": ["Some of these results are doubtful; see the notes after them."], "reacting_bonds": {"site_and_mechanism": "the molecule's H atom bonds to the surface group's Cl atom, and the rest of the molecule stays on the surface", "bonds_to_form": ["H116–Cl114"], "bonds_to_break": ["N115–H116"], "pairs_that_the_search_drew_together": ["N115–Ga2"], "bonds_free_to_break_or_stay": ["Ga2–Cl114"]}, "outcome": "One saddle was found on the path. The path's largest rise is from the adsorbed complex to the products apart.", "values": [{"quantity": "barrier", "definition": "The energy of the saddle less that of the adsorbed complex. The path itself starts 0.50 eV above the latter, and no barrier between those two was calculated.", "eV": {"r²SCAN+rVV10": 2.93, "HSE06-D3(BJ)": 2.98, "rev-vdW-DF2": 2.71, "RPBE": 2.57, "ωB97M-V": 2.98}, "agreement": "The slab's 4 methods with dispersion span 0.27 eV, or 9% of r²SCAN+rVV10's value.", "zero_point_term_to_add_eV": {"r²SCAN+rVV10": -0.17}}, {"quantity": "saddle's energy from the gas", "definition": "The energy of the saddle less that of the reactants apart. It's negative where the saddle lies below the gas's level.", "eV": {"r²SCAN+rVV10": 1.03, "HSE06-D3(BJ)": 1.09, "rev-vdW-DF2": 0.97, "RPBE": 1.35, "ωB97M-V": 1.11}, "agreement": "The slab's 4 methods with dispersion agree on the sign, and span 0.14 eV, or 14% of r²SCAN+rVV10's value. RPBE, without dispersion, has the same sign as r²SCAN+rVV10.", "zero_point_term_to_add_eV": {"r²SCAN+rVV10": -0.04}}, {"quantity": "reverse barrier", "definition": "The energy of the saddle less that of the path's end.", "eV": {"r²SCAN+rVV10": 0.21, "HSE06-D3(BJ)": 0.19, "rev-vdW-DF2": 0.17, "RPBE": 0.08, "ωB97M-V": 0.24}, "agreement": "The slab's 4 methods with dispersion span 0.07 eV, or 33% of r²SCAN+rVV10's value.", "zero_point_term_to_add_eV": {"r²SCAN+rVV10": 0.0}}, {"quantity": "largest rise", "definition": "Each method's own largest rise from one state to a later one, between the reactants and the products, among the states that it calculated. In r²SCAN+rVV10 it's from the adsorbed complex to the products apart.", "eV": {"r²SCAN+rVV10": 3.39, "HSE06-D3(BJ)": 3.44, "rev-vdW-DF2": 3.11, "RPBE": 2.65, "ωB97M-V": 3.38}, "agreement": "The slab's 4 methods with dispersion span 0.33 eV, or 10% of r²SCAN+rVV10's value.", "zero_point_term_to_add_eV": {"r²SCAN+rVV10": -0.24}}, {"quantity": "adsorption energy", "definition": "The energy of the adsorbed complex less that of the reactants apart. It's negative where the gas binds, before it reacts. Only places near the reacting sites were searched.", "eV": {"r²SCAN+rVV10": -1.9, "HSE06-D3(BJ)": -1.89, "rev-vdW-DF2": -1.74, "RPBE": -1.22, "ωB97M-V": -1.87}, "agreement": "The slab's 4 methods with dispersion agree on the sign, and span 0.16 eV, or 8% of r²SCAN+rVV10's value. RPBE, without dispersion, has the same sign as r²SCAN+rVV10.", "zero_point_term_to_add_eV": {"r²SCAN+rVV10": 0.13}}, {"quantity": "reaction energy", "definition": "The energy of the products apart less that of the reactants apart. It's negative where the step releases energy. The surface after was relaxed from this path's end, and may not be in its lowest form.", "eV": {"r²SCAN+rVV10": 1.49, "HSE06-D3(BJ)": 1.55, "rev-vdW-DF2": 1.37, "RPBE": 1.42, "ωB97M-V": 1.51}, "agreement": "The slab's 4 methods with dispersion agree on the sign, and span 0.18 eV, or 12% of r²SCAN+rVV10's value. RPBE, without dispersion, has the same sign as r²SCAN+rVV10.", "zero_point_term_to_add_eV": {"r²SCAN+rVV10": -0.11}}, {"quantity": "reaction energy to the lowest product found", "definition": "The same equation's energy, to the lowest product of a separate search over sites and conformers, which a learned potential proposed and DFT relaxed. No path to that product was calculated. This case's series take this value. In it Ga1 is bonded to N5, N22, N21 and N115; Ga2 is bonded to N22, N6, N23 and N115; N115 is bonded to H118, H117, Ga2 and Ga1.", "eV": {"r²SCAN+rVV10": 0.98, "HSE06-D3(BJ)": 1.09, "rev-vdW-DF2": 0.86, "RPBE": 0.94, "ωB97M-V": 1.02}, "agreement": "The slab's 4 methods with dispersion agree on the sign, and span 0.23 eV, or 23% of r²SCAN+rVV10's value. RPBE, without dispersion, has the same sign as r²SCAN+rVV10."}, {"quantity": "reaction energy before anything leaves", "definition": "The energy of the path's end less that of the reactants apart.", "eV": {"r²SCAN+rVV10": 0.83, "HSE06-D3(BJ)": 0.9, "rev-vdW-DF2": 0.81, "RPBE": 1.27, "ωB97M-V": 0.88}, "agreement": "The slab's 4 methods with dispersion agree on the sign, and span 0.09 eV, or 11% of r²SCAN+rVV10's value. RPBE, without dispersion, has the same sign as r²SCAN+rVV10.", "zero_point_term_to_add_eV": {"r²SCAN+rVV10": -0.04}}, {"quantity": "desorption energy of what leaves", "definition": "The energy of the products apart less that of the path's end. It includes the surface's relaxation afterwards, and no barrier to it was searched for.", "eV": {"r²SCAN+rVV10": 0.66, "HSE06-D3(BJ)": 0.65, "rev-vdW-DF2": 0.56, "RPBE": 0.16, "ωB97M-V": 0.63}, "agreement": "The slab's 4 methods with dispersion agree on the sign, and span 0.10 eV, or 15% of r²SCAN+rVV10's value. RPBE, without dispersion, has the same sign as r²SCAN+rVV10.", "zero_point_term_to_add_eV": {"r²SCAN+rVV10": -0.07}}], "rate_constants": {"about": "log₁₀ of rates in s⁻¹ over one saddle at one site, by harmonic transition-state theory. Each takes its method's energies, and r²SCAN+rVV10's quantum vibrations of the atoms that the zero-point terms cover, with those under 50 cm⁻¹ raised to that. The spread is that of the methods with dispersion. It isn't the whole error, since tunnelling, other paths, anharmonic motion and the other atoms' entropy are left out. None is given where a barrier is too low for the theory, or from a molecule that the method binds by under 3kT. They haven't been checked against measurements, and aren't rates of growth or etching.", "tables": [{"of": "From the gas over the saddle. It's for a free site and an ideal gas at 1 Torr, and holds while adsorbed molecules mostly desorb again. None is given where they would mostly fill the site. The products lie above this saddle, so the whole step can be far slower.", "rates": [{"celsius": 700, "log10_per_second": {"r²SCAN+rVV10": -2.7, "HSE06-D3(BJ)": -3.0, "rev-vdW-DF2": -2.4, "RPBE": -4.3, "ωB97M-V": -3.1}, "spread_in_decades": 0.7}, {"celsius": 900, "log10_per_second": {"r²SCAN+rVV10": -1.7, "HSE06-D3(BJ)": -2.0, "rev-vdW-DF2": -1.5, "RPBE": -3.1, "ωB97M-V": -2.1}, "spread_in_decades": 0.6}, {"celsius": 1100, "log10_per_second": {"r²SCAN+rVV10": -1.0, "HSE06-D3(BJ)": -1.2, "rev-vdW-DF2": -0.8, "RPBE": -2.2, "ωB97M-V": -1.3}, "spread_in_decades": 0.5}]}, {"of": "From the adsorbed complex over the saddle. The molecule can desorb instead, so this doesn't rank gases by how readily they react. The products lie above this saddle, so the whole step can be far slower.", "rates": [{"celsius": 700, "log10_per_second": {"r²SCAN+rVV10": -0.8, "HSE06-D3(BJ)": -1.0, "rev-vdW-DF2": 0.3, "RPBE": 1.1, "ωB97M-V": -1.1}, "spread_in_decades": 1.4}, {"celsius": 900, "log10_per_second": {"r²SCAN+rVV10": 1.7, "HSE06-D3(BJ)": 1.5, "rev-vdW-DF2": 2.6, "RPBE": 3.3, "ωB97M-V": 1.5}, "spread_in_decades": 1.1}, {"celsius": 1100, "log10_per_second": {"r²SCAN+rVV10": 3.5, "HSE06-D3(BJ)": 3.3, "rev-vdW-DF2": 4.3, "RPBE": 4.8, "ωB97M-V": 3.3}, "spread_in_decades": 1.0}]}, {"of": "Backwards from the path's end over the saddle. The molecule can desorb instead, so this doesn't rank gases by how readily they react.", "rates": [{"celsius": 700, "log10_per_second": {"r²SCAN+rVV10": 11.1, "HSE06-D3(BJ)": 11.2, "rev-vdW-DF2": 11.3, "RPBE": null, "ωB97M-V": 10.9}, "spread_in_decades": 0.4}, {"celsius": 900, "log10_per_second": {"r²SCAN+rVV10": 11.3, "HSE06-D3(BJ)": 11.3, "rev-vdW-DF2": 11.4, "RPBE": null, "ωB97M-V": 11.1}, "spread_in_decades": 0.3}, {"celsius": 1100, "log10_per_second": {"r²SCAN+rVV10": 11.4, "HSE06-D3(BJ)": 11.4, "rev-vdW-DF2": 11.5, "RPBE": null, "ωB97M-V": 11.3}, "spread_in_decades": 0.2}]}]}, "notes": ["Where two minima follow each other on the path, the saddle between them wasn't located. They can differ in conformation or in bonding."], "states": {"about": "All of these are r²SCAN+rVV10's, unless a key names another method. An atom's number is its place in the cell, and a bonded neighbour is any atom within about 1.3 times the sum of the covalent radii, which at a saddle can be a mere contact. Energies count from the surface before the step, with any arriving gas far away. An imaginary wavenumber is from DFT's curvature along a direction that the optimiser's model gave, so its size is a lower limit. Stiff vibrations are the harmonic ones above 1300 cm⁻¹, of the atoms around the reacting bonds alone. A slab's gap and edges are those of the whole thin slab at its k-points, surface states and underside included, so they aren't the material's own. Those points omit Γ, so they can overstate even the slab's gap, and serve only to compare states. Where a molecule has no bound empty level, its LUMO is a state of its box. The dipole is the whole cell's, and is positive where its positive end is on top.", "in_order": [{"state": "the surface before the step", "is": "a minimum", "lengths_Å": {"Ga2–Cl114": 2.17}, "stiff_vibrations_per_cm": [3446], "bonded_neighbours_Å": {"Ga2": "N22 1.94, N23 1.94, N6 1.95, Cl114 2.17", "Cl114": "Ga2 2.17"}, "bader_charges_e": {"Ga2": 1.69, "Cl114": -0.64}, "gap_eV": {"r²SCAN+rVV10": 2.65, "HSE06-D3(BJ)": 3.49}, "band_edges_from_the_vacuum_eV": {"r²SCAN+rVV10": {"highest_filled": -6.19, "lowest_empty": -3.54}, "HSE06-D3(BJ)": {"highest_filled": -6.63, "lowest_empty": -3.14}}, "dipole_e_Å": -0.11}, {"state": "the arriving gas", "is": "a molecule of NH₃", "lengths_Å": {"N115–H116": 1.01}, "stiff_vibrations_per_cm": [1670, 1671, 3473, 3592, 3595], "bonded_neighbours_Å": {"N115": "H116 1.01, H117 1.01, H118 1.01", "H116": "N115 1.01"}, "bader_charges_e": {"N115": -1.05, "H116": 0.35}, "homo_lumo_gap_eV": {"r²SCAN+rVV10": 6.23, "HSE06-D3(BJ)": 6.76}}, {"state": "the adsorbed complex", "is": "a minimum off the path, the lowest that was found with the gas whole, which may lie at another site", "energy_eV": -1.9, "lengths_Å": {"N115–H116": 1.02, "N115–Ga3": 2.02, "H118–Ga3": 2.49}, "stiff_vibrations_per_cm": [1613, 1667, 3079, 3375, 3452, 3550], "bonded_neighbours_Å": {"Ga3": "N7 1.85, N23 1.95, N24 1.96, N115 2.02", "N115": "H117 1.01, H116 1.02, H118 1.04, Ga3 2.02", "H116": "N115 1.02", "H118": "N115 1.04"}, "bader_charges_e": {"Ga3": 1.67, "N115": -1.21, "H116": 0.44, "H118": 0.47, "sum over the atoms from the gas": 0.11}, "gap_eV": {"r²SCAN+rVV10": 2.62, "HSE06-D3(BJ)": 3.47}, "dipole_e_Å": 0.36, "other_bonds_since_the_reactants": "Ga3–N115 formed"}, {"state": "the path's start", "is": "a minimum", "energy_eV": -1.4, "lengths_Å": {"H116–Cl114": 4.68, "N115–H116": 1.02, "N115–Ga2": 5.13, "Ga2–Cl114": 2.19}, "other_bonds_since_the_reactants": "Ga10–N115 formed"}, {"state": "intermediate 1", "is": "a minimum", "energy_eV": -1.37, "lengths_Å": {"H116–Cl114": 4.35, "N115–H116": 1.02, "N115–Ga2": 5.29, "Ga2–Cl114": 2.19}, "other_bonds_since_the_reactants": "Ga10–N115 formed"}, {"state": "the saddle", "is": "a saddle", "energy_eV": 1.03, "lengths_Å": {"H116–Cl114": 1.33, "N115–H116": 2.15, "N115–Ga2": 4.5, "Ga2–Cl114": 3.05}, "angles_deg": {"N115–H116–Cl114": 172, "Ga2–Cl114–H116": 92}, "imaginary_wavenumber_per_cm": 44, "stiff_vibrations_per_cm": [1568, 2300, 3293, 3438, 3512], "bonded_neighbours_Å": {"Ga2": "N6 1.87, N22 1.88, N23 1.88", "Cl114": "H116 1.33", "N115": "H117 1.02, H118 1.02, Ga10 1.96", "H116": "Cl114 1.33"}, "bader_charges_e": {"Ga2": 1.63, "Cl114": -0.38, "N115": -1.25, "H116": 0.35}, "gap_eV": {"r²SCAN+rVV10": 2.29, "HSE06-D3(BJ)": 3.13}, "dipole_e_Å": 0.3, "other_bonds_since_the_reactants": "Ga10–N115 formed"}, {"state": "the path's end", "is": "a minimum", "energy_eV": 0.83, "lengths_Å": {"H116–Cl114": 1.3, "N115–H116": 4.33, "N115–Ga2": 4.64, "Ga2–Cl114": 2.52}, "stiff_vibrations_per_cm": [1569, 2760, 3188, 3462, 3537], "bonded_neighbours_Å": {"Ga2": "N22 1.88, N23 1.88, N6 1.89, Cl114 2.52", "Cl114": "H116 1.30, Ga2 2.52", "N115": "H118 1.02, H117 1.02, Ga10 1.91", "H116": "Cl114 1.30"}, "bader_charges_e": {"Ga2": 1.65, "Cl114": -0.25, "N115": -1.27, "H116": 0.29}, "gap_eV": {"r²SCAN+rVV10": 2.41, "HSE06-D3(BJ)": 3.25}, "dipole_e_Å": 0.63, "other_bonds_since_the_reactants": "Ga10–N115 formed"}, {"state": "the surface after the step", "is": "a minimum", "lengths_Å": {"N115–Ga2": 4.63}, "stiff_vibrations_per_cm": [1573, 3155, 3463, 3542], "bonded_neighbours_Å": {"Ga2": "N22 1.87, N23 1.87, N6 1.87", "N115": "H117 1.02, H118 1.02, Ga10 1.90"}, "bader_charges_e": {"Ga2": 1.6, "N115": -1.27}, "gap_eV": {"r²SCAN+rVV10": 2.17, "HSE06-D3(BJ)": 3.01}, "band_edges_from_the_vacuum_eV": {"r²SCAN+rVV10": {"highest_filled": -5.27, "lowest_empty": -3.11}, "HSE06-D3(BJ)": {"highest_filled": -5.71, "lowest_empty": -2.71}}, "dipole_e_Å": 0.29, "other_bonds_since_the_reactants": "Ga10–N115 formed"}, {"state": "the leaving gas", "is": "a molecule of HCl", "lengths_Å": {"H116–Cl114": 1.28}, "stiff_vibrations_per_cm": [2971], "bonded_neighbours_Å": {"Cl114": "H116 1.28", "H116": "Cl114 1.28"}, "bader_charges_e": {"Cl114": -0.29, "H116": 0.29}, "homo_lumo_gap_eV": {"r²SCAN+rVV10": 7.77, "HSE06-D3(BJ)": 8.29}}]}, "structures": {"about": "Positions in Å of the reacting groups and the atoms that hold them, with the vacuum along +z. The slab is periodic in its plane, so two bonded atoms may be printed a cell apart. The minima and saddles are r²SCAN+rVV10's.", "the path's start": "Ga2 4.77 2.55 13.91; N6 4.77 4.50 13.83; Ga10 4.77 7.86 13.78; N22 3.19 1.92 12.99; N23 6.34 1.92 12.99; Cl114 4.77 2.18 16.07; N115 4.78 7.32 15.80; H116 5.58 6.78 16.11; H117 3.95 6.83 16.13; H118 4.81 8.23 16.25", "the saddle": "Ga2 4.76 2.65 13.71; N6 4.77 4.52 13.74; Ga10 4.76 7.77 14.01; N22 3.19 1.90 13.02; N23 6.34 1.90 13.02; Cl114 4.73 3.38 16.67; N115 4.76 6.70 15.66; H116 4.74 4.68 16.39; H117 3.96 6.98 16.23; H118 5.57 6.97 16.22", "the path's end": "Ga2 4.77 2.60 13.72; N6 4.76 4.48 13.87; Ga10 4.76 7.82 14.01; N22 3.18 1.90 12.98; N23 6.35 1.90 12.98; Cl114 4.78 1.53 16.00; N115 4.76 6.83 15.64; H116 4.80 2.62 16.70; H117 3.96 7.06 16.21; H118 5.57 7.06 16.21"}, "notes_on_the_results": {"doubts": ["The path's start lies 0.50 eV above the adsorbed complex. No path up to it was converged, so a higher saddle may lie there. Or a much easier way may start from that complex.", "In the adsorbed complex, from which the barrier counts, the gas is bonded to Ga3 and not to the reacting site. By the saddle that hold has given way to Ga10–N115, and the value includes that change.", "This path's product lies 0.5 eV above the lowest that was found in r²SCAN+rVV10, so the rise to it is this path's alone, and the step's may be far lower."]}, "run_times": ["relaxations with the learned potential PET-MAD and D3(BJ) (114 atoms): 39 s on 8 vCPUs (AMD EPYC).", "search for the step's paths with the learned potential PET-MAD and D3(BJ), 3 runs (118 atoms): 1,519 to 6,472 s each on 16 vCPUs (AMD EPYC, Intel Xeon).", "r²SCAN+rVV10 relaxation in our DFT code, with the learned potential PET-MAD choosing the steps, 12 runs (114 to 118 atoms): 66 to 172 s each on 16 vCPUs (AMD EPYC, Intel Xeon).", "r²SCAN+rVV10 single point in our DFT code, with a search for lower electronic states, 16 runs (114 to 118 atoms): 127 to 341 s each on 16 vCPUs (AMD EPYC, AMD EPYC 9755, Intel Xeon).", "r²SCAN+rVV10 relaxation of a molecule in our DFT code, with the learned potential PET-MAD choosing the steps, 3 runs (2 to 4 atoms): 12 to 47 s each on 8 vCPUs (AMD EPYC, Intel Xeon).", "r²SCAN+rVV10 single point of a molecule in our DFT code, with a search for lower electronic states, 3 runs (2 to 4 atoms): 13 to 41 s each on 8 vCPUs (AMD EPYC, AMD EPYC 9755, Intel Xeon).", "r²SCAN+rVV10 search for saddles and their ends in our DFT code, with the learned potential PET-MAD choosing the steps, 2 runs (118 atoms): 2,477 to 14,081 s each on 16 vCPUs (AMD EPYC, Intel Xeon).", "search for the lowest product with the learned potential PET-MAD and D3(BJ), 2 runs (118 atoms): 224 to 366 s each on 16 vCPUs (AMD EPYC).", "rev-vdW-DF2 single point of a molecule in our DFT code, with a search for lower electronic states, 3 runs (2 to 4 atoms): 10 to 16 s each on 8 vCPUs (AMD EPYC, AMD EPYC 9755).", "RPBE single point of a molecule in our DFT code, with a search for lower electronic states, 3 runs (2 to 4 atoms): 6 to 11 s each on 8 vCPUs (AMD EPYC, Intel Xeon).", "HSE06-D3(BJ) single point of a molecule in our DFT code, with a search for lower electronic states, 3 runs (2 to 4 atoms): 11 to 34 s each on 8 vCPUs (AMD EPYC, AMD EPYC 9755, Intel Xeon).", "ωB97M-V single point of a molecule in our DFT code, with a search for lower electronic states, 3 runs (2 to 4 atoms): 32 to 83 s each on 8 vCPUs (AMD EPYC, AMD EPYC 9755, Intel Xeon).", "rev-vdW-DF2 single point in our DFT code, with a search for lower electronic states, 6 runs (114 to 118 atoms): 70 to 120 s each on 16 vCPUs (AMD EPYC, AMD EPYC 9755).", "RPBE single point in our DFT code, with a search for lower electronic states, 6 runs (114 to 118 atoms): 122 to 207 s each on 16 vCPUs (Intel Xeon).", "HSE06-D3(BJ) single point in our DFT code, with a search for lower electronic states, 2 runs (114 to 118 atoms): 885 to 1,195 s each on 16 vCPUs (Intel Xeon).", "ωB97M-V single point in our DFT code, with a search for lower electronic states, 2 runs (114 to 118 atoms): 2,075 to 3,185 s each on 16 vCPUs (AMD EPYC).", "HSE06-D3(BJ) single point in our DFT code, with a search for lower electronic states, 4 runs (114 to 116 atoms): 23 to 26 s each on one H100.", "ωB97M-V single point in our DFT code, with a search for lower electronic states, 4 runs (114 to 116 atoms): 60 to 64 s each on one H100.", "r²SCAN+rVV10 force constants by finite differences in our DFT code, 8 runs (114 to 118 atoms): 507 to 1,565 s each on 16 vCPUs (AMD EPYC, Intel Xeon).", "r²SCAN+rVV10 force constants by finite differences in our DFT code, 3 runs (2 to 4 atoms): 29 to 40 s each on 8 vCPUs (AMD EPYC, AMD EPYC 9755).", "rev-vdW-DF2 single points on 4 structures in our DFT code, with a search for lower electronic states (118 atoms): 378 s on 16 vCPUs (AMD EPYC).", "RPBE single points on 4 structures in our DFT code, with a search for lower electronic states (118 atoms): 317 s on 16 vCPUs (AMD EPYC).", "HSE06-D3(BJ) single points on 4 structures in our DFT code, with a search for lower electronic states (118 atoms): 96 s on one H100.", "ωB97M-V single points on 4 structures in our DFT code, with a search for lower electronic states (118 atoms): 251 s on one H100."]}